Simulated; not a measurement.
{"formula": "Sr7Ge3", "space_group": "P6_3mc", "property": "elastic stiffness", "method": {"name": "r²SCAN, from the stresses under strains of about 1% with the atoms relaxed, at 0 K", "program": "dft", "known_error": "In our tests of r²SCAN on semiconductors and insulators without moments, the bulk modulus was typically 6% from the measured one (167 crystals), and the shear modulus 4%, mostly too high (57). The strained cells have tetrahedra with Blöchl's correction."}, "notes": ["The constants are the independent ones, in Voigt's notation, with x along a and y in the plane of a and b.", "The first three moduli are a polycrystal's, as Hill's means of Reuss's and Voigt's bounds, and they give the sound speeds and the Debye temperature. The hydrostatic bulk modulus is a single crystal's, in the limit of zero pressure. The minimum conductivity is Cahill's estimate of what vibrations alone would carry in the same solid fully disordered, at high temperature, and isn't the crystal's.", "An elastically stable crystal can still have unstable vibrations."], "caution": "The crystal's structure or ground state is in some doubt; see the notes after the results.", "values": {"bulk_modulus_GPa": 23.4, "shear_modulus_GPa": 11.9, "young_modulus_GPa": 30.5, "poisson_ratio": 0.28, "elastically_stable": true, "elastic_constants_GPa": {"C11": 43.0, "C12": 23.3, "C13": 15.3, "C33": 26.8, "C44": 16.2}, "density_g_per_cm3": 3.6, "hydrostatic_bulk_modulus_GPa": 22.3, "bulk_modulus_bounds_GPa": [22.3, 24.5], "shear_modulus_bounds_GPa": [11.4, 12.4], "universal_anisotropy_index": 0.54, "bulk_over_shear_modulus": 1.97, "young_moduli_along_x_y_z_GPa": [28.1, 28.1, 19.7], "linear_compressibilities_along_x_y_z_per_TPa": [8.79, 8.79, 27.3], "longitudinal_sound_speed_km_per_s": 3.3, "transverse_sound_speed_km_per_s": 1.82, "mean_sound_speed_km_per_s": 2.03, "debye_temperature_K": 179, "minimum_lattice_thermal_conductivity_W_per_m_K": 0.34}, "structure": {"cell": {"a": 11.089, "c": 7.206}, "sites": [["Sr", "2b", "1/3", "2/3", 0], ["Sr", "6c", 0.1308, 0.8692, 0.2493], ["Sr", "6c", 0.4603, 0.5397, 0.5694], ["Ge", "6c", 0.1838, 0.8162, 0.823]], "relaxed_in": "r²SCAN", "starting_structure": "a calculated one from the Open Quantum Materials Database"}, "ground_state": {"method": "r²SCAN", "program": "dft", "energy_above_hull_meV_per_atom": 61, "magnetic_order": "none"}, "notes_on_the_results": {"notes": ["The remaining notes are on the crystal's structure and ground state.", "In r²SCAN, a gap as narrow as this crystal's is often half the real one, or less."]}, "run_times": {"this_property": ["r²SCAN relaxation in a fixed cell for the elastic constants, 5 runs (20 atoms, 360 k-points): from 58 s to 7.7 min (both of those: 4 steps) on 16 vCPUs (Intel Xeon), summing to 15 min.", "r²SCAN single point for the elastic constants (20 atoms, 360 k-points): 70 s on 16 vCPUs (Intel Xeon).", "Together these used 4.2 vCPU-hours."]}}